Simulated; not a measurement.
{"formula": "Pd2Si", "space_group": "P-62m", "property": "surface energy and work function", "of": {"face": "(0 0 0 1)", "terminations": ["Pd3Si2, with Pd3Si at 1.75 Å beneath it as cut", "Pd3Si, with Pd3Si2 at 1.75 Å beneath it as cut"]}, "method": {"name": "r²SCAN on a slab", "program": "dft", "known_error": "In our r²SCAN tests, work functions were 0.2 eV too low on average and up to 0.7 (37 faces of 16 crystals), and five elements' mean surface energies within 21% of measurement; compounds' are untested."}, "notes": ["The surface stress is rough: in our test on one face of a metal, it went from 0.8 to 1.9 N/m with the mesh and the thickness.", "The cut breaks 24.9 Pd–Pd (2.82 to 2.85 Å) and 24.9 Pd–Si (2.45 to 2.65 Å) bonds per nm², for the two new faces together.", "The slab's two sides differ, so its energy and stress are their means, and any pair of numbers is in the order of the terminations.", "The slab is bare and stoichiometric. A learned potential (PET-OMat) chose its cut and starting positions, from which r²SCAN relaxed it, with its middle held. A reconstruction may have been missed, and no other thickness was tried."], "values": {"mean_surface_energy_J_per_m2": 1.6, "work_function_eV": [4.5, 4.66], "mean_tensile_surface_stress_averaged_over_directions_N_per_m": 0.9, "outer_atoms_move_out_from_slab_middle_A": [{"Pd": -0.02, "Si": -0.3}, {"Pd": -0.1, "Si": -0.01}]}, "measured": ["Measured on Pd2Si (P-62m): work function 5.1 eV.", "Measured on Pd2Si (P-62m): work function 5.1 eV (approximate mid-value of reported values)."], "structure": {"cell": {"a": 6.464, "c": 3.509}, "sites": [["Pd", "3f", 0.3937, 0, 0], ["Pd", "3g", 0.7354, 0, 0.5], ["Si", "1a", 0, 0, 0], ["Si", "2d", "1/3", "2/3", 0.5]], "relaxed_in": "r²SCAN", "starting_structure": "a measured one from the Crystallography Open Database", "slab": {"atoms": 27, "thickness_A": 10.5, "surface_cell": {"a": 6.46, "b": 6.46, "gamma": 120.0}}}, "ground_state": {"method": "r²SCAN", "program": "dft", "energy_above_hull_meV_per_atom": 0, "magnetic_order": "none"}, "run_times": {"this_property": ["The learned potential PET-OMat, first guess at the structure, which DFT may not use (9 atoms): 10 s on 4 vCPUs (AMD EPYC).", "The learned potential PET-OMat, screening and relaxations of candidate slabs, 3 runs (at most 112 atoms): from 21 s (1 face) to 3.0 min (11 faces) on 16 vCPUs (Intel Xeon), summing to 4.0 min.", "r²SCAN relaxation in a fixed cell, 3 runs (cell with vacuum): from 58 s (27 atoms, 36 k-points, 5 steps) to 10 min (45 atoms, 25 k-points, 5 steps) on 16 vCPUs, summing to 15 min.", "r²SCAN single point, 3 runs (cell with vacuum): from 22 s (27 atoms, 81 k-points) to 1.8 min (27 atoms, 144 k-points) on 16 vCPUs, summing to 3.7 min.", "r²SCAN single point, 3 runs (9 atoms): from 57 s (1,539 k-points) to 3.9 min (1,792 k-points) on 4 vCPUs, summing to 8.2 min.", "Together these used 6.6 vCPU-hours.", "These runs were for 3 cuts of its faces together."]}}